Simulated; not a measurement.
{"formula": "Hf3Ru", "space_group": "Immm", "property": "Mössbauer parameters", "of": {"nucleus": "99Ru"}, "method": {"name": "r²SCAN", "program": "dft", "known_error": "In our tests its isomer shifts missed 11 measured ones by 0.06 mm/s on average, of a range of 1.9."}, "notes": ["The parameters are for atoms at rest. Velocities are for the γ ray of 89.4 keV. The coupling is eQVzz, for the excited level's tabulated quadrupole moment Q of +231 mb (Stone, IAEA, INDC(NDS)-0833, 2021).", "The isomer shift is against Ru metal, from the density at the nucleus by a straight line that is fitted to the measured shifts of 11 sites. Four of those are complex ions, which we calculated in salts of our own choice. We haven't compared this nucleus's calculated couplings with measured ones.", "Spin–orbit coupling is left out, which can move the gradients at and beside Hf. In our tests it moved some heavy elements' by next to nothing, and Bi's in Bi₂Se₃ by over half."], "values": {"sites": {"Ru": {"isomer_shift_mm_per_s": 0.01, "quadrupole_coupling_mm_per_s": -0.32, "Vzz_1e21_V_per_m2": -4.14, "asymmetry": 0.52, "Vzz_axis": "along b"}}}, "structure": {"cell": {"a": 3.292, "b": 4.83, "c": 9.783}, "sites": [["Hf", "2a", 0, 0, 0], ["Hf", "4j", 0.5, 0, 0.2792], ["Ru", "2c", 0.5, 0.5, 0]], "relaxed_in": "r²SCAN", "starting_structure": "a calculated one from the Alexandria database"}, "ground_state": {"method": "r²SCAN", "program": "dft", "energy_above_hull_meV_per_atom": 61, "magnetic_order": "none"}, "notes_on_the_results": {"notes": ["By Löwdin's projections, Ru's d orbitals hold 7.40 electrons, and dxy + dx²−y² − (dxz + dyz)/2 − dz² is +0.01, with z along the axis of Vzz. These counts move charge from anions to cations, so they compare only between sites with like neighbours, and to about 0.03 electron. A positive imbalance makes Vzz more positive, but uneven p orbitals, which aren't counted, often outweigh it."]}, "run_times": {"this_property": ["r²SCAN single point with electric field gradients, 2 runs (4 atoms): 18 s (5,184 k-points) and 39 s (12,960 k-points) on 16 vCPUs (AMD EPYC).", "r²SCAN single point (4 atoms, 2,880 k-points): 44 s on 4 vCPUs (AMD EPYC).", "Together these used 18 vCPU-minutes."]}}